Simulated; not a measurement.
{"fragment": "CH3N(CH2)CHCHN(CH2)CH3", "formula": "C6H12N2", "face": "δ-Ni₂Si(100)", "about": "Part of a network of reactions for the thermal atomic layer deposition of Ni2Si on itself. The slab was cut from the crystal at rev-vdW-DF2's lattice (a = 5.016, b = 3.715, c = 7.040 Å), and is 6.9 Å thick, with its lowest 44% of atoms held and Ni outermost. In rev-vdW-DF2 it had the lowest surface energy, by only 1 to 3%, of 57 endings of 9 low-index faces that aren't polar, each in its smallest cell, at chemical potentials midway between those of the film's equilibria with its two neighbouring solids. In rev-vdW-DF2's tests of this slab with Cl, CO and an adatom, a finer k-mesh than the energies' moved an energy of adsorption by up to 0.007 eV (0.5%), a wider cell (where the site was the same) by 0.009 eV (0.7%), and more held layers by 0.07 eV (5.0%), where the percentages are of those energies' mean size. The film is taken to be this form of the crystal, though it may grow in another, or be amorphous.", "method": "Plane-wave PAW DFT. rev-vdW-DF2 made the structures and vibrations, from starts that learned potentials proposed, and r²SCAN+rVV10, optB88-vdW and RPBE are single points on those structures. optB88-vdW is close kin to rev-vdW-DF2, so their agreement shows little, and RPBE has no dispersion, so it binds large fragments too weakly. A star marks what is adsorbed. Each fragment is alone in its cell on a clean face, where a film that grows is crowded and rough. Energies are electronic, with no zero-point energy unless they say so. The slab is Ni48Si24, with its lowest 32 atoms held, in a cell of 1.05 nm² by 22.5 Å, with a dipole correction. Its k-mesh is 2×2 shifted for structures and 3×3 for energies, which are extrapolated from a Gaussian smearing of 0.2 eV. Each energy had a search for lower electronic states. rev-vdW-DF2's also tested for a magnet, and the other methods have spin only where it found one. Free molecules and solids were relaxed in rev-vdW-DF2 too, in cells and meshes of their own, and each method has one cutoff for them and the slab. Atoms count as bonded within 1.22 times the sum of their covalent radii plus 0.1 Å, and hollows of different stacking aren't told apart. Wavenumbers are with the slab held still, so by the reduced mass the stretch of a bond to one of its atoms is too low, by up to about half where that atom is much the lighter.", "search": "The learned potential PET-MAD relaxed 112 starts, which were made by docking it at random sites. It then tried 96 changes to the lowest. Another learned potential relaxed 144 more starts. DFT relaxed 3 of the proposed structures.", "known_errors": ["Against 9 binding energies of H, O and small molecules on Ru, Rh and Ir, derived from measurements, the mean absolute error was 0.33 eV (29% of the mean size) in rev-vdW-DF2, 0.49 (43%) in r²SCAN+rVV10, 0.33 (29%) in optB88-vdW and 0.29 (25%) in RPBE. In rev-vdW-DF2, all of them were too strong. RPBE's error is mostly that of NH₃ and two alkanes, which it binds too weakly or not at all. In rev-vdW-DF2, 7 differences between them of over 0.2 eV (0.61 on average) were 25% off, and 100% had the right sign. So rev-vdW-DF2 missed our pass mark (0.2 eV and 25%, with differences under 50% off and 85% right in sign). Trends between faces are barely tested. No measured case had a halogen, a precursor or a large ligand, or was on Mo or a compound.", "A random 75 early fragments were searched again, about three times as hard and from another seed. In rev-vdW-DF2 that found a state over 0.1 eV lower (3% of a mean formation energy) in 6 of them, by at most 0.8 eV. The larger ones among them had had about 50 to 65 starts on PET-MAD, where later ones have 112."], "first_starts_that_became_something_else_on_PET-MAD": {"cyclo[CH(CHN(CH2)(CH3))CH2N(CH3)]*": 3, "cyclo[CH2N(CH2)(CH3)CHCHN(CH3)]*": 1}, "formation_energy_eV": {"reaction": "6 CH4(g) + 2 NH3(g) → CH3N(CH2)CHCHN(CH2)CH3* + 9 H2(g)", "rev-vdW-DF2": 5.12, "r²SCAN+rVV10": 5.8, "optB88-vdW": 5.06, "RPBE": 8.09, "range": "3.03 eV, 50% of their mean size (0.74 eV without RPBE)", "signs": "agree"}, "in_rev-vdW-DF2": {"bonded": "C to 1 Ni (×4)", "bonds_to_the_slab_Å": {"C1–Ni(s)": [2.01], "C9–Ni(s)": [2.15], "C11–Ni(s)": [2.14], "C14–Ni(s)": [2.02]}, "own_bonds_Å": {"C1–N4": 1.42, "N4–C5": 1.45, "N4–C9": 1.38, "C9–C11": 1.42, "C11–N13": 1.38, "N13–C14": 1.42, "N13–C17": 1.45}, "bader_charge_e": -0.03, "bader_charges_e": {"C1": 0.21, "N4": -1.07, "C5": 0.33, "C9": 0.34, "C11": 0.33, "N13": -1.06, "C14": 0.22, "C17": 0.33}, "work_function_eV": {"clean": 4.95, "with_it": 3.76}, "d_band_centre_of_the_bonded_atoms_when_clean_eV": -1.33, "largest_move_of_a_slab_atom_Å": 0.2, "wavenumbers_cm-1": "74 82 109 143 153 162 181 197 234 291 293 352 393 407 446 463 467 538 541 641 646 755 821 830 884 949 957 1066 1070 1076 1084 1096 1106 1197 1215 1247 1331 1340 1348 1389 1394 1412 1414 1422 1428 1438 1450 1514 2835 2867 2957 2960 2969 2984 3030 3033 3039 3045 3079 3088", "poses_and_their_eV_above_it_on_the_structures_mesh": [["C to 1 Ni (×4)", 0.0], ["C to 1 Ni (×4)", 0.17]], "structure_Å": "C1 0.00 0.00 2.02; H2 0.76 0.76 2.24; H3 -0.93 0.20 2.57; N4 0.49 -1.30 2.34; C5 -0.48 -2.37 2.48; H6 -0.12 -3.11 3.21; H7 -0.67 -2.88 1.51; H8 -1.42 -1.94 2.84; C9 1.81 -1.59 2.07; H10 2.48 -0.73 2.17; C11 2.37 -2.90 2.06; H12 1.72 -3.77 2.13; N13 3.69 -3.18 2.35; C14 4.21 -4.47 2.02; H15 5.13 -4.67 2.59; H16 3.45 -5.24 2.22; C17 4.62 -2.09 2.58; H18 4.70 -1.43 1.70; H19 4.30 -1.50 3.45; H20 5.62 -2.52 2.77; Ni(s) -0.52 0.30 0.10; Ni(s) 2.12 -2.23 0.04; Ni(s) 4.75 -4.71 0.10"}, "run_times": ["a search for a fragment's poses with the learned potential PET-MAD (92 atoms): 580 s on 16 vCPUs (AMD EPYC).", "relaxations with a learned potential, and not DFT (92 atoms): 23 s on one shared H100.", "rev-vdW-DF2 relaxation of a slab, 4 runs (72 to 92 atoms): 23 to 137 s each on 16 vCPUs (AMD EPYC).", "rev-vdW-DF2 single point on a slab, with a search for lower electronic states, 3 runs (72 to 92 atoms): 21 to 225 s each on 16 vCPUs (AMD EPYC).", "r²SCAN+rVV10 single point on a slab, with a search for lower electronic states, 2 runs (72 to 92 atoms): 89 to 125 s each on 16 vCPUs (AMD EPYC).", "optB88-vdW single point on a slab, with a search for lower electronic states, 2 runs (72 to 92 atoms): 32 to 121 s each on 16 vCPUs (AMD EPYC, Intel Xeon).", "RPBE single point on a slab, with a search for lower electronic states, 2 runs (72 to 92 atoms): 26 to 32 s each on 16 vCPUs (AMD EPYC).", "rev-vdW-DF2 force constants of an adsorbate by finite differences in the DFT code, 4 runs (92 atoms): 359 to 1,033 s each on 16 vCPUs (AMD EPYC, Intel Xeon)."]}